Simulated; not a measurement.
{"material": "amorphous SiO₂/largely crystalline HfO₂ with an oxide layer of 75% Ti and 25% Hg", "family": "dipole layers between amorphous silica and largely crystalline hafnia", "design": {"dopant": "Ti", "codopant": "Hg", "share": 25}, "added_cations_1e14_per_cm2": {"Hg": 1.81, "Ti": 5.44}, "method": "Learned potentials made this structure. NEP89 quenched the two films, and PET-MAD relaxed them, and then, with every mass set to 25 u, melted the middle of the stack at 5000 K, held it at 3200 K for 4.5 ps, cooled it to 1400 K in 9 ps and then to 100 K, and relaxed it. r²SCAN at 500 eV (PAW, Γ point, dipole correction) then relaxed it for up to 12 steps, towards 0.12 eV/Å. Atoms tagged 0 stayed where the potentials put them, and those tagged 2 moved as one body. The undoped stacks' and crystalline oxides' values were calculated beforehand in the DFT code, with the same PAW files. A threshold shift is the vacuum step of a blank, which is the same stack with a layer of HfO₂, less this stack's.", "check_against_measurements": "This method missed its check: for six elements, differences between mean shifts were 0.32 V off, where 0.25 was allowed and predicting no change gives 0.44. That supports a large change's direction, and not its size. The other quantities are unchecked. No measured shift was compared for Hg. Measured with Ti alone, in other stacks: about +0.25 V for 1 nm of its oxide (Maeng et al., Applied Physics Letters 96, 082905, 2010).", "limits": "There is no silicon channel, gate metal or fixed charge, and the layer was put at the interface by hand. The potentials have no explicit long-range electrostatics. PET-MAD's energies favour large dipoles more than r²SCAN's do, so it probably exaggerates differences between layers. The slab's free faces can set its gap. The melt's height is fixed by an assumed volume for each oxide, which the added thickness mostly repeats.", "note": "This is one small glass. Its step scatters from glass to glass by 0.6 to 1.2 V, depending on the layer, so only the mean of many is a prediction. A state's shares are as the DFT code divides it among the atoms, and another division would give other shares.", "zero_of_the_shifts": "The blank only adds HfO₂ to HfO₂, which should shift nothing, yet its vacuum step lies 0.26 ± 0.05 V from that of the stack with no layer, for an unknown cause. So the zero of these shifts is unsure by about that much, and those from the blank were mostly more negative than the measured ones.", "threshold_shift_of_all_cells_V": {"mean": -0.39, "standard_error": 0.068, "cells": 112, "mean_from_the_stack_with_no_layer": -0.12}, "left_out_of_the_mean_because": "the gap was under 0.2 eV", "r2SCAN": {"vacuum_step_hafnia_less_silica_eV": -1.624, "slab_gap_eV": 0.028, "highest_filled_state_shares": {"Si": 0.02, "O": 0.91, "Hf": 0.01, "Ti": 0.01, "Hg": 0.05}, "lowest_empty_state_shares": {"Si": 0.0, "O": 0.96, "Hf": 0.03, "Ti": 0.01, "Hg": 0.0}, "threshold_shift_V": 0.08, "largest_force_left_eV_per_angstrom": 0.075, "dopants": {"Hg": {"effective_coordination_number": 1.0, "oxygen_bond_angstrom": 2.051, "share_of_its_oxygens_on_Si": 0.5, "share_of_its_oxygens_on_Hf": 0.5}, "Ti": {"effective_coordination_number": 4.22, "oxygen_bond_angstrom": 1.88, "share_of_its_oxygens_on_Si": 0.1, "share_of_its_oxygens_on_Hf": 0.76}}, "Si_O_Si_bridges": 42, "oxygens_on_one_Si": 13, "O_O_bonds": 0}, "structure_from_the_learned_potentials": {"cell_angstrom": [10.5, 10.5, 29.0], "elements": "Si O Si Si Si O O O O Si O O Si O O O O O Si O O Si O O Si Si O Si O Si O O O O Si O O Si O Si O O O Si Si O Si Si Si O Si O O O Si O O O O O O O O Si O O O O O Si O O Hf O Hf O O O O O O Hf O O O Hf Hf O Hf O O Hf Hf Hf O O Hf O Hf O O Hf Hf Hf O Hf O O O Hf O O Hf Hf Hf O O O O O O Hf O O Hf O O O O O O O O O O Hf O O Hf Hf O O O O Ti O O Ti O O O O O Ti Hg Hg O O Ti O Ti O O O O Ti", "tags": "0000100111000100000111001101100111011011100001101100001110011011110010002212121222122121222221112111211221222211221221211221112222211111121111111111111111111111111111", "positions_angstrom": [[8.664, 9.329, 6.292], [10.185, 8.838, 6.231], [7.684, 6.596, 6.145], [7.259, 2.282, 8.571], [8.738, 8.568, 11.241], [2.057, 10.131, 6.213], [5.978, 1.662, 7.777], [3.157, 6.407, 11.914], [6.66, 6.631, 14.893], [2.751, 2.356, 9.152], [9.453, 3.037, 5.298], [3.985, 9.291, 7.688], [4.941, 5.082, 6.318], [0.059, 0.019, 9.632], [10.035, 4.465, 7.547], [1.264, 8.725, 8.277], [8.048, 9.364, 7.812], [1.68, 3.224, 8.344], [7.469, 8.053, 8.611], [2.09, 6.415, 17.119], [3.883, 7.214, 9.7], [1.939, 7.467, 12.131], [6.226, 5.941, 5.802], [8.746, 0.332, 5.682], [5.221, 4.286, 9.202], [4.501, 6.506, 11.049], [8.416, 2.32, 7.455], [9.306, 0.774, 10.393], [4.181, 3.07, 9.273], [5.539, 1.998, 6.231], [4.389, 0.881, 5.961], [0.614, 6.536, 12.151], [9.971, 8.095, 10.269], [7.914, 1.289, 9.683], [3.386, 0.126, 7.002], [2.162, 2.162, 10.629], [0.337, 5.042, 9.937], [2.026, 5.938, 6.166], [8.797, 10.182, 11.479], [7.069, 6.924, 16.652], [6.743, 3.682, 9.174], [6.88, 1.986, 5.308], [7.811, 8.13, 5.544], [4.512, 8.522, 8.989], [0.859, 4.606, 8.461], [9.966, 2.114, 10.97], [0.918, 2.385, 11.67], [1.22, 8.806, 6.655], [10.428, 5.186, 11.553], [5.047, 5.046, 10.587], [9.922, 4.499, 5.918], [8.8, 5.603, 5.523], [1.813, 5.718, 7.766], [5.887, 7.891, 8.471], [9.957, 6.919, 16.309], [8.85, 5.24, 11.971], [5.757, 6.998, 11.948], [4.932, 5.23, 7.922], [3.539, 5.602, 5.7], [1.792, 8.654, 10.968], [1.213, 1.292, 12.782], [0.9, 5.006, 5.402], [4.631, 9.597, 10.169], [0.716, 9.006, 9.781], [7.562, 8.195, 10.196], [8.448, 7.872, 12.636], [4.967, 3.49, 6.007], [1.839, 7.519, 5.912], [2.279, 8.101, 13.577], [8.409, 1.913, 5.884], [7.998, 6.759, 7.759], [3.024, 1.074, 8.246], [6.232, 5.272, 22.176], [7.344, 3.522, 21.886], [4.644, 0.209, 19.544], [10.065, 0.02, 21.688], [7.645, 6.719, 18.376], [7.674, 1.773, 23.7], [5.098, 2.974, 15.847], [4.865, 1.77, 23.652], [10.064, 3.515, 21.684], [3.568, 0.019, 23.275], [0.982, 1.919, 20.01], [2.095, 0.019, 21.883], [7.345, 0.024, 21.886], [5.308, 7.154, 19.194], [0.98, 1.769, 22.165], [3.454, 0.377, 14.34], [0.982, 8.769, 22.168], [2.423, 8.77, 23.697], [2.423, 1.772, 23.691], [8.82, 3.519, 23.273], [0.982, 5.268, 22.166], [10.221, 3.554, 19.556], [8.234, 2.366, 15.697], [3.698, 6.021, 15.034], [6.233, 8.774, 22.174], [6.705, 5.236, 16.793], [9.39, 7.216, 19.694], [5.974, 5.4, 19.992], [4.816, 0.022, 21.692], [1.735, 1.062, 18.391], [7.301, 6.273, 12.953], [8.819, 0.022, 23.275], [7.676, 5.27, 23.702], [1.546, 1.104, 14.695], [10.117, 1.77, 23.644], [4.866, 5.271, 23.65], [2.094, 7.019, 21.884], [6.229, 1.773, 22.175], [8.875, 5.184, 20.005], [6.017, 0.398, 15.31], [3.568, 7.018, 23.276], [3.566, 3.519, 23.275], [8.009, 0.36, 19.692], [10.062, 7.018, 21.684], [4.866, 8.769, 23.648], [3.357, 7.051, 19.141], [2.423, 5.269, 23.696], [10.399, 0.032, 15.125], [6.26, 1.306, 20.071], [8.822, 7.02, 23.276], [7.676, 8.776, 23.701], [8.908, 2.006, 19.872], [5.327, 4.954, 15.27], [6.308, 2.917, 18.063], [4.815, 7.02, 21.691], [10.118, 5.268, 23.641], [4.815, 3.52, 21.692], [2.095, 3.521, 21.879], [10.118, 8.765, 23.644], [8.537, 8.944, 19.866], [0.773, 8.294, 20.014], [5.753, 8.956, 19.932], [6.186, 4.501, 13.518], [7.357, 4.654, 18.701], [1.136, 5.17, 19.955], [7.344, 7.023, 21.891], [9.964, 3.449, 16.196], [1.806, 8.177, 18.366], [7.987, 0.333, 17.566], [10.354, 7.111, 17.915], [9.002, 3.782, 17.944], [1.105, 3.778, 17.812], [4.54, 2.74, 17.68], [2.784, 1.233, 16.584], [0.597, 9.814, 17.761], [9.76, 0.048, 16.769], [5.69, 7.618, 17.218], [8.502, 7.692, 16.208], [0.621, 7.673, 15.509], [3.911, 4.424, 17.943], [9.776, 5.396, 15.809], [2.494, 7.418, 15.288], [5.278, 0.531, 11.385], [5.89, 2.583, 12.711], [0.743, 3.908, 12.19], [5.162, 0.656, 17.589], [2.24, 5.124, 18.36], [0.94, 2.899, 15.019], [4.176, 10.492, 15.886], [3.528, 1.918, 19.109], [2.85, 9.893, 18.96], [10.48, 1.616, 17.284], [3.216, 8.843, 16.238], [6.814, 1.515, 16.454]]}, "structure_after_r2SCAN": {"cell_angstrom": [10.5, 10.5, 29.0], "elements": "Si O Si Si Si O O O O Si O O Si O O O O O Si O O Si O O Si Si O Si O Si O O O O Si O O Si O Si O O O Si Si O Si Si Si O Si O O O Si O O O O O O O O Si O O O O O Si O O Hf O Hf O O O O O O Hf O O O Hf Hf O Hf O O Hf Hf Hf O O Hf O Hf O O Hf Hf Hf O Hf O O O Hf O O Hf Hf Hf O O O O O O Hf O O Hf O O O O O O O O O O Hf O O Hf Hf O O O O Ti O O Ti O O O O O Ti Hg Hg O O Ti O Ti O O O O Ti", "tags": "0000100111000100000111001101100111011011100001101100001110011011110010002212121222122121222221112111211221222211221221211221112222211111121111111111111111111111111111", "positions_angstrom": [[8.664, 9.329, 6.292], [10.185, 8.838, 6.231], [7.684, 6.596, 6.145], [7.259, 2.282, 8.571], [8.748, 8.596, 11.236], [2.057, 10.131, 6.213], [5.978, 1.662, 7.777], [3.158, 6.392, 11.887], [6.768, 6.67, 14.857], [2.757, 2.363, 9.141], [9.453, 3.037, 5.298], [3.985, 9.291, 7.688], [4.941, 5.082, 6.318], [0.063, 0.04, 9.626], [10.035, 4.465, 7.547], [1.264, 8.725, 8.277], [8.048, 9.364, 7.812], [1.68, 3.224, 8.344], [7.469, 8.053, 8.611], [2.332, 6.533, 17.083], [3.88, 7.213, 9.691], [1.969, 7.489, 12.089], [6.226, 5.941, 5.802], [8.746, 0.332, 5.682], [5.225, 4.283, 9.191], [4.51, 6.503, 11.034], [8.416, 2.32, 7.455], [9.311, 0.795, 10.388], [4.188, 3.068, 9.274], [5.539, 1.998, 6.231], [4.389, 0.881, 5.961], [0.644, 6.565, 12.164], [9.982, 8.116, 10.276], [7.916, 1.302, 9.689], [3.386, 0.126, 7.002], [2.175, 2.169, 10.622], [0.365, 5.065, 9.937], [2.026, 5.938, 6.166], [8.801, 10.204, 11.472], [7.227, 6.967, 16.55], [6.747, 3.684, 9.177], [6.88, 1.986, 5.308], [7.811, 8.13, 5.544], [4.512, 8.522, 8.989], [0.859, 4.606, 8.461], [9.976, 2.124, 10.987], [0.934, 2.414, 11.656], [1.22, 8.806, 6.655], [10.465, 5.218, 11.54], [5.057, 5.047, 10.58], [9.922, 4.499, 5.918], [8.8, 5.603, 5.523], [1.813, 5.718, 7.766], [5.887, 7.891, 8.471], [10.129, 6.949, 16.288], [8.882, 5.281, 11.937], [5.762, 7.022, 11.921], [4.932, 5.23, 7.922], [3.539, 5.602, 5.7], [1.814, 8.674, 10.938], [1.262, 1.339, 12.784], [0.9, 5.006, 5.402], [4.624, 9.564, 10.204], [0.716, 9.028, 9.768], [7.575, 8.19, 10.199], [8.473, 7.917, 12.645], [4.967, 3.49, 6.007], [1.839, 7.519, 5.912], [2.397, 8.168, 13.502], [8.409, 1.913, 5.884], [7.998, 6.759, 7.759], [3.024, 1.074, 8.246], [6.524, 5.301, 22.13], [7.636, 3.551, 21.84], [4.968, 0.236, 19.498], [10.357, 0.049, 21.642], [7.823, 6.763, 18.385], [7.967, 1.802, 23.654], [5.379, 2.947, 15.783], [5.158, 1.799, 23.606], [10.356, 3.544, 21.638], [3.86, 0.048, 23.229], [1.319, 2.009, 19.952], [2.388, 0.048, 21.837], [7.638, 0.053, 21.841], [5.611, 7.172, 19.161], [1.273, 1.798, 22.119], [3.731, 0.512, 14.263], [1.274, 8.798, 22.122], [2.716, 8.799, 23.652], [2.715, 1.801, 23.645], [9.112, 3.548, 23.227], [1.274, 5.297, 22.12], [10.524, 3.636, 19.492], [8.615, 2.221, 15.728], [3.856, 6.062, 14.975], [6.525, 8.803, 22.128], [6.894, 5.285, 16.756], [9.641, 7.219, 19.67], [6.234, 5.389, 19.952], [5.108, 0.051, 21.646], [2.074, 1.041, 18.342], [7.344, 6.313, 12.878], [9.112, 0.051, 23.229], [7.969, 5.3, 23.656], [1.812, 1.176, 14.624], [10.41, 1.799, 23.599], [5.159, 5.3, 23.605], [2.386, 7.048, 21.838], [6.522, 1.802, 22.13], [9.152, 5.194, 19.926], [6.306, 0.368, 15.276], [3.861, 7.048, 23.23], [3.858, 3.548, 23.229], [8.326, 0.316, 19.684], [10.355, 7.047, 21.638], [5.158, 8.798, 23.602], [3.625, 6.997, 19.066], [2.715, 5.298, 23.651], [10.723, 0.061, 15.141], [6.609, 1.328, 20.016], [9.114, 7.049, 23.23], [7.968, 8.805, 23.656], [9.408, 1.89, 19.829], [5.468, 4.969, 15.259], [6.548, 2.951, 18.014], [5.107, 7.049, 21.646], [10.41, 5.297, 23.595], [5.107, 3.549, 21.647], [2.387, 3.55, 21.834], [10.41, 8.794, 23.598], [8.788, 8.927, 19.914], [1.044, 8.326, 19.98], [6.045, 8.978, 19.888], [6.28, 4.534, 13.5], [7.592, 4.687, 18.623], [1.439, 5.211, 19.931], [7.636, 7.052, 21.846], [10.257, 3.478, 16.189], [2.054, 8.24, 18.344], [8.272, 0.32, 17.594], [10.563, 7.178, 17.875], [9.192, 3.659, 17.962], [1.265, 4.002, 17.74], [4.803, 2.737, 17.588], [3.077, 1.283, 16.571], [0.854, 9.872, 17.752], [10.046, 0.21, 16.756], [5.896, 7.688, 17.189], [8.672, 7.692, 16.16], [0.813, 7.646, 15.456], [4.107, 4.43, 17.734], [9.922, 5.408, 15.863], [2.695, 7.484, 15.187], [5.259, 0.597, 11.318], [5.898, 2.687, 12.572], [0.765, 3.935, 12.188], [5.441, 0.68, 17.536], [2.533, 5.219, 18.318], [1.236, 2.973, 15.016], [4.459, 10.536, 15.789], [3.827, 1.925, 19.091], [3.185, 9.876, 18.917], [10.858, 1.716, 17.312], [3.451, 8.92, 16.097], [7.097, 1.481, 16.43]]}, "run_times": ["melt and quench of 2 cells with the learned potential PET-MAD, 64 runs (166 atoms): 3,304 to 5,383 s each on 4 vCPUs (AMD EPYC, Intel Xeon).", "r²SCAN relaxation, 123 runs (166 atoms): 114 to 1,283 s each on 16 vCPUs (AMD EPYC, Intel Xeon).", "HSE06 single point, 4 runs (166 atoms): 434 to 530 s each on 16 vCPUs (AMD EPYC)."]}